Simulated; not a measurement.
{"formula": "Sr2RuIrO6", "space_group": "R-3", "property": "surface energy and work function", "of": {"face": "(1 0 -1 1)", "termination": "half a plane of Ru, with O at 0.84 Å beneath it as cut"}, "method": {"name": "r²SCAN on a slab", "program": "dft", "known_error": "In our r²SCAN tests on four faces of Fe and Ni, work functions were 0.25 to 1.0 eV too low, and Fe's mean surface energy matched measurement; other magnets' are untested."}, "notes": ["The surface stress is rough: in our test on one face of a metal, it went from 0.8 to 1.9 N/m with the mesh and the thickness.", "The moments are sizes, for each element's outermost atoms, however deep those lie. Each is within a sphere whose radius is about 0.4 of its atom's shortest bond, so a change in that bond at the face changes the value by that alone.", "The cut leaves half of one plane on each side, and a face that ends in a whole plane can have very different values.", "The cut breaks 15.0 Sr–O (2.46 to 2.77 Å) and 11.3 Ru–O (1.98 Å) bonds per nm², for the two new faces together.", "The slab is bare and stoichiometric. A learned potential (PET-OMat) chose its cut and starting positions, from which r²SCAN relaxed it. A reconstruction may have been missed, and no other thickness was tried.", "The values leave out spin–orbit coupling.", "The remaining notes are on the crystal's structure and ground state.", "The magnetic orders were compared without spin–orbit coupling, which is strong on Ru and Ir, and can change which is lowest.", "r²SCAN can choose the wrong magnetic order, or give one to a crystal that really has none."], "caution": "Some of these results are doubtful; see the notes after them.", "values": {"surface_energy_J_per_m2": 1.52, "work_function_eV": 3.82, "tensile_surface_stress_averaged_over_directions_N_per_m": -1.8, "outer_atoms_move_out_from_slab_middle_A": {"Ru": -0.7}, "moment_within_spheres_of_topmost_atoms_μB": {"Ru": 0.47, "Ir": 0.28}, "their_moment_within_spheres_in_the_crystal_μB": {"Ru": 1.33, "Ir": 0.32}}, "structure": {"cell": {"a": 5.638, "c": 13.304}, "sites": [["Sr", "6c", 0, 0, 0.2506], ["Ru", "3a", 0, 0, 0], ["Ir", "3b", 0, 0, 0.5], ["O", "18f", 0.0054, 0.4385, 0.7496]], "relaxed_in": "r²SCAN", "starting_structure": "a calculated one from the Alexandria database", "slab": {"atoms": 60, "thickness_A": 13.8, "surface_cell": {"a": 5.64, "b": 9.45, "gamma": 90.0}}}, "ground_state": {"method": "r²SCAN", "program": "dft", "energy_above_hull_meV_per_atom": 26, "magnetic_order": "ferromagnetic"}, "notes_on_the_results": {"notes": ["The slab was started in the crystal's magnetic order, and no other was tried, but the spins of some Ir atoms near a face turned over.", "The slab has a gap of 0.15 eV, at whose middle the Fermi level is taken.", "Another cut of this face gives 1.52 J/m², as the mean of its two sides.", "The remaining notes are on the crystal's structure and ground state.", "Without a U, the gap in r²SCAN of a compound with moments on an open d shell can be several times too narrow."]}, "run_times": {"this_property": ["The learned potential PET-OMat, first guess at the structure, which DFT may not use (10 atoms): 9 s on 4 vCPUs (AMD EPYC).", "The learned potential PET-OMat, screening and relaxations of candidate slabs, 3 runs (at most 96 atoms): from 1.7 min (1 face) to 4.9 min (13 faces) on 16 vCPUs, summing to 8.3 min.", "r²SCAN relaxation in a fixed cell, 5 runs (spin-polarised, cell with vacuum): from 79 s (30 atoms, 49 k-points, 7 steps) to 20 min (60 atoms, 28 k-points, 17 steps) on 16 vCPUs, summing to 28 min.", "r²SCAN single point, 10 runs (spin-polarised): from 35 s (10 atoms, 1,610 k-points) to 3.9 min (60 atoms, 60 k-points, cell with vacuum) on 16 vCPUs, summing to 17 min.", "r²SCAN single point with band energies, 2 runs (spin-polarised, cell with vacuum): 3.4 min (60 atoms, 60 k-points, bands at 22 k-points) and 3.8 min (40 atoms, 70 k-points, bands at 29 k-points) on 16 vCPUs.", "Together these used 16 vCPU-hours.", "These runs were for 5 cuts of its faces together."]}}